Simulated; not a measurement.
{"formula": "K2PaUSe4", "space_group": "P2/m", "property": "relaxed structure and formation energy", "method": {"name": "r²SCAN+rVV10", "program": "dft", "known_error": "On compounds of Pa to Cm in our tests, with or without rVV10, it missed over 50 measured formation enthalpies by 0.07 to 0.08 eV per atom and 147 volumes by 2.2% on average. Its competing phases and elements may have used any of our builds. Put on one zero, their energies agreed within 0.13 meV per atom in nine of ten, but about one magnetic run in fifty ended in another state."}, "notes": ["A learned potential took the relaxation's first steps, and DFT finished it. No distortion of lower symmetry was looked for, except any that an order of spins or orbitals brings, so the crystal may be unstable against one.", "The values with spin–orbit coupling rest on a further run, with no atom moved and the spins started along c. All the others leave it out. With Pa to Cm we haven't tested the coupling's effect on the formation energy against measurement, and it can differ much between functionals and between programs.", "The hull is built from a list of measured and predicted phases of these elements, in the same method. Most of those were relaxed by a learned potential and then loosely by DFT, which in a few left the potential's cell as it was.", "In our tests the cohesive energies of Th to Cm missed by up to 1 eV per atom.", "The states at the Fermi level are averaged over about 0.1 eV.", "A label such as K1 counts that element's sites, in the structure's order.", "The formation energy is relative to bcc K, tetragonal Pa, α-U and trigonal Se.", "Our list of phases has no other structure of this formula, so none was compared.", "Few compounds of Pa have been made, so a missing competing phase is likelier than usual.", "A partly filled 5f shell has several states in r²SCAN, and a calculation can end in one that is up to 0.1 eV per atom above the lowest, with another gap and another ranking of the magnetic orders.", "The moments on protactinium and uranium are the spins alone, without the orbital moment, which opposes the spin and is usually as large or larger. The real moments on protactinium and uranium, and their order, may be quite different, or they may vanish.", "Protactinium and uranium have no stable isotopes, so this crystal is radioactive.", "r²SCAN puts the filled 5f levels of protactinium and uranium too high and the empty ones too low, which can close a gap.", "r²SCAN+rVV10 can give a metal moments that are too large, or that the real one lacks, and can choose the wrong order."], "caution": "Some of these results are doubtful; see the notes after them.", "structure": {"cell": {"a": 7.284, "b": 4.159, "c": 8.077, "beta": 107.07}, "sites": [["K", "1a", 0, 0, 0], ["K", "1e", 0.5, 0.5, 0], ["Pa", "1f", 0, 0.5, 0.5], ["U", "1g", 0.5, 0, 0.5], ["Se", "2m", 0.237, 0, 0.7161], ["Se", "2n", 0.2572, 0.5, 0.2838]], "relaxed_in": "r²SCAN+rVV10", "before_relaxation": {"source": "a calculated one from the Alexandria database", "space_group": "P2/m", "cell": {"a": 7.216, "b": 4.158, "c": 8.227, "beta": 106.94}, "sites": [["K", "1a", 0, 0, 0], ["K", "1e", 0.5, 0.5, 0], ["Pa", "1f", 0, 0.5, 0.5], ["U", "1g", 0.5, 0, 0.5], ["Se", "2m", 0.2358, 0, 0.7127], ["Se", "2n", 0.261, 0.5, 0.2887]]}}, "values": {"formation_energy_eV_per_atom": -1.594, "energy_above_hull_meV_per_atom": 14, "cohesive_energy_eV_per_atom": 4.78, "band_gap_eV": 0.0, "states_at_fermi_level_per_eV_per_atom": 0.35, "unenhanced_sommerfeld_coefficient_mJ_per_K2_per_mol_of_atoms": 0.83, "density_g_per_cm3": 6.13, "volume_Å3_per_atom": 29.24, "magnetic_order": "antiferromagnetic", "kind_of_order_is_decided_in_this_method": false, "net_moment_μB_per_formula_unit": 0.0, "formation_energy_with_spin_orbit_eV_per_atom": -1.581, "band_gap_with_spin_orbit_eV": 0.0, "states_at_fermi_level_with_spin_orbit_per_eV_per_atom": 0.4, "dimensions_of_bonding": 3, "is_polar": false, "nearest_neighbours_Å": {"Pa–Se": 2.91, "U–Se": 2.95, "K–Se": 3.25}, "neighbours": {"K1": "6 Se at 3.25 Å [KSe₆ octahedron, angles 80 to 100°]", "K2": "6 Se (4 at 3.27 and 2 at 3.28 Å) [KSe₆ octahedron, angles 79 to 101°]", "Pa": "6 Se (2 at 2.91 and 4 at 2.93 Å) [PaSe₆ octahedron]", "U": "6 Se at 2.95 Å [USe₆ octahedron]", "Se1": "2 Pa at 2.93 Å, 1 U at 2.95 Å and 3 K (1 at 3.25 and 2 at 3.27 Å)", "Se2": "1 Pa at 2.91 Å, 2 U at 2.95 Å and 3 K (2 at 3.25 and 1 at 3.28 Å)"}, "lowest_mixture_of_other_formulas": [{"formula": "KUSe2", "space_group": "R-3m", "share_of_atoms": 0.5, "formation_energy_eV_per_atom": -1.63, "structure_is_from": "Alexandria"}, {"formula": "K2PaSe3", "space_group": "C2/m", "share_of_atoms": 0.375, "formation_energy_eV_per_atom": -1.662, "structure_is_from": "Alexandria"}, {"formula": "PaSe", "space_group": "C2/m", "share_of_atoms": 0.125, "formation_energy_eV_per_atom": -1.358, "structure_is_by_analogy": true}], "energy_above_that_mixture_meV_per_atom": 14}, "notes_on_the_results": {"notes": ["Through its 6 Se, Pa shares edges with 2 Pa and 4 U. Through its 6 Se, U shares edges with 4 Pa and 2 U. That count leaves out K.", "The magnetic order is undecided, since the lowest states are too close to rank with confidence."]}, "run_times": {"relaxation_and_ground_state": ["The learned potential PET-OMat, first guess at the structure, which DFT may not use (8 atoms): 6 s on 4 vCPUs (AMD EPYC).", "r²SCAN+rVV10 single point (8 atoms, 36 k-points, spin-polarised): 2.5 min on 4 vCPUs (Intel Xeon).", "r²SCAN+rVV10 single point, 21 runs (spin-polarised): from 65 s (8 atoms, 200 k-points, light settings) to 6.2 min (32 atoms, 60 k-points, light settings) on 16 vCPUs (Intel Xeon), summing to 52 min.", "r²SCAN+rVV10 relaxation (8 atoms, 168 k-points, spin-polarised, 7 steps): 2.7 min on 16 vCPUs (AMD EPYC).", "r²SCAN+rVV10 single point (8 atoms, 200 k-points, light settings): 26 s on 4 vCPUs (Intel Xeon).", "r²SCAN+rVV10 single point, 2 runs (16 atoms, spin-polarised, light settings): 48 s (120 k-points) and 50 s (105 k-points) on 16 vCPUs (Intel Xeon).", "r²SCAN+rVV10 single point with band energies (16 atoms, 192 k-points, bands at 162 k-points, spin-polarised): 5.6 min on 16 vCPUs (Intel Xeon).", "r²SCAN+rVV10 single point with density of states (16 atoms, 40 k-points, 320-point k-mesh for the density of states, spin-polarised): 2.2 min on 16 vCPUs (Intel Xeon).", "r²SCAN+rVV10+SOC single point with density of states (16 atoms, 40 k-points, 320-point k-mesh for the density of states): 24 min on 16 vCPUs (Intel Xeon).", "Together these used 24 vCPU-hours."]}}